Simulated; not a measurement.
{"series": "Binding of F⁻, to give Mn(III) with n × fluoride, at a net charge of +3 − n", "what_changes": "the number of ligands, n", "about": "These values are gathered from the members' own records, and the series may have further members that aren't given here. A pair of members is compared in the methods that have both. The methods disagree on it if two put it in opposite orders, each by more than any stated margin, and it's otherwise too close to tell if one is within that margin. Signs are counted likewise. A percentage is null where the mean size is within the margin. Agreement between methods doesn't show that they're right.", "quantities": [{"quantity": "log₁₀ K of binding, with 12 outer waters", "methods_and_checks": ["Single points in def2-TZVPD and SMD water, with any CCSD(T) in a local approximation (DLPNO) and near its basis limit, on B3LYP-D4's structures and vibrations of the lowest forms that a learned potential proposed, at 25 °C. Any CCSD(T) has ωB97M-V's outer waters. All methods share their arrangements, which scatter by about 6 kJ/mol a solute, so small differences between members may be chance. Against 553 binding constants that were measured, or follow from measured constants, ωB97M-V's values with 12 outer waters were 2.5 powers of ten off on average (50% of their mean size), with a mean error of +1.8. The other methods' average misses were: PBE0-D3(BJ) 3.3, r²SCAN-D4 2.9, CCSD(T) 2.5 (on 131). Between like-charged cases that differ only in the ion or the ligand, the 2741 changes were off by 67% of their measured mean size, and 92% of the 1754 of a power of ten or more had the right sign. Within one oxidation state, the 2708 changes were off by 67% of their measured mean size, and 92% of the 1736 of a power of ten or more had the right sign. The check of ωB97M-V, whose marks were 2 powers of ten, 50% and 85%, was missed."], "members": [{"member": "n = 1", "note": "[Mn(H₂O)₆]³⁺ + F⁻ ⇌ [MnF(H₂O)₅]²⁺ + H₂O.", "ωB97M-V": 6.5, "PBE0-D3(BJ)": 5.4, "r²SCAN-D4": 4.9}, {"member": "n = 2", "note": "[MnF(H₂O)₅]²⁺ + F⁻ ⇌ [MnF₂(H₂O)₄]⁺ + H₂O.", "ωB97M-V": 6.0, "PBE0-D3(BJ)": 5.2, "r²SCAN-D4": 6.0}, {"member": "n = 3", "note": "[MnF₂(H₂O)₄]⁺ + F⁻ ⇌ [MnF₃(H₂O)₃] + H₂O.", "ωB97M-V": 2.3, "PBE0-D3(BJ)": 2.4, "r²SCAN-D4": 1.7}, {"member": "n = 4", "note": "[MnF₃(H₂O)₃] + F⁻ ⇌ [MnF₄(H₂O)₂]⁻ + H₂O.", "ωB97M-V": 2.6, "PBE0-D3(BJ)": 1.5, "r²SCAN-D4": 2.3}, {"member": "n = 5", "note": "[MnF₄(H₂O)₂]⁻ + F⁻ ⇌ [MnF₅(H₂O)]²⁻ + H₂O.", "ωB97M-V": -0.6, "PBE0-D3(BJ)": -0.9, "r²SCAN-D4": -0.9}, {"member": "n = 6", "note": "[MnF₅(H₂O)]²⁻ + F⁻ ⇌ [MnF₆]³⁻ + H₂O.", "ωB97M-V": -4.2, "PBE0-D3(BJ)": -5.0, "r²SCAN-D4": -5.3}], "agreement": {"margin": 0.5, "all methods": {"on_each_member's_sign": {"agree": 6, "disagree": 0}, "on_each_pair's_order": {"agree": 13, "disagree": 1, "too_close_to_tell": 1}}, "PBE0-D3(BJ) against ωB97M-V": {"on_each_member's_sign": {"agree": 6, "disagree": 0}, "on_each_pair's_order": {"agree": 13, "disagree": 0, "too_close_to_tell": 2}, "mean_difference": -0.667, "mean_absolute_difference_as_percent_of_the_mean_size": 18.9, "mean_absolute_difference_in_changes_between_members_as_percent_of_their_mean_size": 11.4}, "r²SCAN-D4 against ωB97M-V": {"on_each_member's_sign": {"agree": 6, "disagree": 0}, "on_each_pair's_order": {"agree": 13, "disagree": 0, "too_close_to_tell": 2}, "mean_difference": -0.65, "mean_absolute_difference_as_percent_of_the_mean_size": 17.6, "mean_absolute_difference_in_changes_between_members_as_percent_of_their_mean_size": 14.5}}}, {"quantity": "log₁₀ K of binding, with no outer waters", "methods_and_checks": ["Single points in def2-TZVPD and SMD water, with any CCSD(T) in a local approximation (DLPNO) and near its basis limit, on B3LYP-D4's structures and vibrations of the lowest forms that a learned potential proposed, at 25 °C. Each species' form was chosen by ωB97M-V, allowing for outer waters, and so needn't be its lowest without them, or in another method. Against 553 binding constants that were measured, or follow from measured constants, ωB97M-V's values with no outer waters were 9.3 powers of ten off on average (185% of their mean size), with a mean error of +9.3. The other methods' average misses were: PBE0-D3(BJ) 10.0, r²SCAN-D4 10.1, LC-ωPBE-D3(BJ) 10.4, CCSD(T) 9.1 (on 188). Between like-charged cases that differ only in the ion or the ligand, the 2741 changes were off by 121% of their measured mean size, and 93% of the 1754 of a power of ten or more had the right sign. Within one oxidation state, the 2708 changes were off by 120% of their measured mean size, and 93% of the 1736 of a power of ten or more had the right sign. The check of ωB97M-V, whose marks were 2 powers of ten, 50% and 85%, was missed."], "members": [{"member": "n = 1", "note": "[Mn(H₂O)₆]³⁺ + F⁻ ⇌ [MnF(H₂O)₅]²⁺ + H₂O.", "ωB97M-V": 29.4, "PBE0-D3(BJ)": 29.4, "r²SCAN-D4": 31.2, "LC-ωPBE-D3(BJ)": 28.6}, {"member": "n = 2", "note": "[MnF(H₂O)₅]²⁺ + F⁻ ⇌ [MnF₂(H₂O)₄]⁺ + H₂O.", "ωB97M-V": 25.1, "PBE0-D3(BJ)": 25.1, "r²SCAN-D4": 26.6, "LC-ωPBE-D3(BJ)": 24.3}, {"member": "n = 3", "note": "[MnF₂(H₂O)₄]⁺ + F⁻ ⇌ [MnF₃(H₂O)₃] + H₂O.", "ωB97M-V": 17.9, "PBE0-D3(BJ)": 18.1, "r²SCAN-D4": 19.1, "LC-ωPBE-D3(BJ)": 17.5}, {"member": "n = 4", "note": "[MnF₃(H₂O)₃] + F⁻ ⇌ [MnF₄(H₂O)₂]⁻ + H₂O.", "ωB97M-V": 15.0, "PBE0-D3(BJ)": 15.0, "r²SCAN-D4": 16.0, "LC-ωPBE-D3(BJ)": 14.5}, {"member": "n = 5", "note": "[MnF₄(H₂O)₂]⁻ + F⁻ ⇌ [MnF₅]²⁻ + 2 H₂O.", "ωB97M-V": 8.5, "PBE0-D3(BJ)": 9.2, "r²SCAN-D4": 9.3, "LC-ωPBE-D3(BJ)": 8.9}, {"member": "n = 6", "note": "[MnF₅]²⁻ + F⁻ ⇌ [MnF₆]³⁻.", "ωB97M-V": 0.9, "PBE0-D3(BJ)": -0.8, "r²SCAN-D4": 0.5, "LC-ωPBE-D3(BJ)": -1.2}], "agreement": {"margin": 0.5, "all methods": {"on_each_member's_sign": {"agree": 5, "disagree": 1}, "on_each_pair's_order": {"agree": 15, "disagree": 0}}, "PBE0-D3(BJ) against ωB97M-V": {"on_each_member's_sign": {"agree": 5, "disagree": 1}, "on_each_pair's_order": {"agree": 15, "disagree": 0}, "mean_difference": -0.133, "mean_absolute_difference_as_percent_of_the_mean_size": 2.7, "mean_absolute_difference_in_changes_between_members_as_percent_of_their_mean_size": 6.5}, "r²SCAN-D4 against ωB97M-V": {"on_each_member's_sign": {"agree": 5, "disagree": 0, "too_close_to_tell": 1}, "on_each_pair's_order": {"agree": 15, "disagree": 0}, "mean_difference": 0.983, "mean_absolute_difference_as_percent_of_the_mean_size": 6.9, "mean_absolute_difference_in_changes_between_members_as_percent_of_their_mean_size": 6.8}, "LC-ωPBE-D3(BJ) against ωB97M-V": {"on_each_member's_sign": {"agree": 5, "disagree": 1}, "on_each_pair's_order": {"agree": 15, "disagree": 0}, "mean_difference": -0.7, "mean_absolute_difference_as_percent_of_the_mean_size": 5.2, "mean_absolute_difference_in_changes_between_members_as_percent_of_their_mean_size": 7.2}}}, {"quantity": "the product's shortest bond from the centre to that ligand, in Å", "methods_and_checks": ["B3LYP-D4 in C-PCM water, with no outer waters. Each species' form was chosen by ωB97M-V, allowing for outer waters, and so needn't be its lowest without them, or in another method."], "members": [{"member": "n = 1", "note": "In [MnF(H₂O)₅]²⁺.", "B3LYP-D4": 1.76}, {"member": "n = 2", "note": "In [MnF₂(H₂O)₄]⁺.", "B3LYP-D4": 1.792}, {"member": "n = 3", "note": "In [MnF₃(H₂O)₃].", "B3LYP-D4": 1.825}, {"member": "n = 4", "note": "In [MnF₄(H₂O)₂]⁻.", "B3LYP-D4": 1.856}, {"member": "n = 5", "note": "In [MnF₅]²⁻.", "B3LYP-D4": 1.864}, {"member": "n = 6", "note": "In [MnF₆]³⁻.", "B3LYP-D4": 1.894}]}]}